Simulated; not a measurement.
{"formula": "CsCuO", "space_group": "Cmcm", "property": "Seebeck coefficient against doping and temperature", "of": {"carriers": "holes"}, "method": {"name": "Boltzmann equation at a constant relaxation time, on r²SCAN's bands with spin–orbit coupling and without rVV10", "program": "The DFT code and BoltzTraP2 26.3.1", "known_error": "In our only tests with gaps over 1 eV in r²SCAN, on three oxides and TiCoSb, whose gaps reach 2.2 eV, it fell short of all 14 measured coefficients, typically by a third."}, "notes": ["BoltzTraP2 interpolated the bands from 334 k-points that symmetry leaves distinct, and misses further points near the edges by about 1 meV.", "Each mass is that of one parabolic band with as many holes and the same conductivity or Seebeck coefficient. Those are of the holes alone, and count the undoped crystal's own among them.", "While one sign of carrier conducts, the coefficient depends on how the relaxation time changes with energy, and not on its length. The second set of values has scattering in proportion to the density of states, which in doped crystals missed measurements by more, nearly always falling short, and sometimes had the wrong sign.", "The highest power factor is sought among the dopings of 10¹⁷ to 10²¹ per cm³ that give the coefficient the carriers' own sign, and leave the Fermi level within 0.5 eV of the gap.", "Doping only moves the Fermi level in the static crystal's bands, which is crude at 10²¹ per cm³. Phonon drag and polarons are left out, and whether the crystal can be so doped or so heated isn't calculated.", "The remaining notes are on the crystal's structure and ground state.", "r²SCAN+rVV10 puts Cu's and Ag's filled d levels too high, so such a compound's gap is typically 0.8 to 1.5 eV too narrow, and can close."], "caution": "Some of these results are doubtful; see the notes after them.", "structure": {"cell": {"a": 5.958, "b": 10.303, "c": 4.925}, "sites": [["Cs", "4c", 0, 0.317, 0.25], ["Cu", "4a", 0, 0, 0], ["O", "4c", 0, 0.8709, 0.25]], "relaxed_in": "r²SCAN+rVV10", "starting_structure": "a measured one from the Crystallography Open Database"}, "values": {"net_doping_per_cm3": [1e+18, 1e+19, 1e+20, 1e+21], "seebeck_coefficient_microvolt_per_K": {"300 K": [614, 416, 229, 80], "600 K": [702, 504, 308, 117], "900 K": [704, 538, 340, 142]}, "seebeck_coefficient_with_scattering_by_density_of_states_microvolt_per_K": {"300 K": [538, 342, 161, 87], "600 K": [664, 466, 276, 124], "900 K": [657, 519, 324, 137]}, "seebeck_coefficient_by_axis_microvolt_per_K": {"a": {"300 K": [561, 363, 169, -16], "600 K": [631, 432, 236, 75], "900 K": [549, 528, 338, 220]}, "b": {"300 K": [576, 378, 186, -2], "600 K": [633, 435, 236, 27], "900 K": [227, 458, 264, 58]}, "c": {"300 K": [617, 420, 232, 82], "600 K": [705, 507, 310, 119], "900 K": [717, 540, 342, 142]}}, "conductivity_over_relaxation_time_1e18_per_ohm_m_s": {"300 K": [0.034, 0.34, 3.4, 29], "600 K": [0.031, 0.31, 3.0, 28], "900 K": [0.029, 0.28, 2.8, 26]}, "conductivity_over_relaxation_time_by_axis_1e18_per_ohm_m_s": {"a": {"300 K": [0.0028, 0.028, 0.25, 0.76], "600 K": [0.0015, 0.014, 0.13, 0.63], "900 K": [0.0012, 0.011, 0.1, 0.77]}, "b": {"300 K": [0.0038, 0.038, 0.35, 1.4], "600 K": [0.0022, 0.022, 0.2, 1.0], "900 K": [0.0019, 0.014, 0.13, 0.78]}, "c": {"300 K": [0.097, 0.96, 9.5, 86], "600 K": [0.088, 0.88, 8.7, 81], "900 K": [0.083, 0.81, 8.1, 75]}}, "undoped_seebeck_coefficient_microvolt_per_K": {"600 K": -117, "900 K": -86}, "undoped_seebeck_coefficient_with_scattering_by_density_of_states_microvolt_per_K": {"600 K": -534, "900 K": -337}, "undoped_seebeck_coefficient_by_axis_microvolt_per_K": {"a": {"600 K": -842, "900 K": -693}, "b": {"600 K": -1067, "900 K": -799}, "c": {"600 K": 158, "900 K": 125}}, "undoped_conductivity_over_relaxation_time_1e18_per_ohm_m_s": {"600 K": 7.7e-05, "900 K": 0.0077}, "undoped_conductivity_over_relaxation_time_by_axis_1e18_per_ohm_m_s": {"a": {"600 K": 1e-05, "900 K": 0.0011}, "b": {"600 K": 4.4e-05, "900 K": 0.0043}, "c": {"600 K": 0.00018, "900 K": 0.018}}, "undoped_carriers_of_each_sign_per_cm3": {"600 K": 1100000000000000.0, "900 K": 1.2e+17}, "fermi_level_below_the_valence_band_top_eV": {"300 K": [-0.12, -0.06, 0.01, 0.12], "600 K": [-0.29, -0.17, -0.05, 0.11], "900 K": [-0.49, -0.31, -0.13, 0.09]}, "conductivity_mass_in_electron_masses": {"300 K": [0.82, 0.82, 0.84, 0.96], "600 K": [0.92, 0.92, 0.93, 1.0], "900 K": [1.0, 1.0, 1.0, 1.1]}, "seebeck_mass_in_electron_masses": {"300 K": [2.5, 2.5, 2.7, 2.8], "600 K": [2.5, 2.5, 2.5, 2.2], "900 K": [2.2, 2.2, 2.2, 1.9]}, "highest_power_factor_over_relaxation_time_1e10_W_per_m_K2_s": {"300 K": 24, "600 K": 44, "900 K": 55}, "doping_at_that_power_factor_per_cm3": {"300 K": 4e+20, "600 K": 5e+20, "900 K": 6e+20}, "seebeck_coefficient_at_that_power_factor_microvolt_per_K": {"300 K": 129, "600 K": 171, "900 K": 182}, "gap_of_these_bands_eV": 1.25}, "ground_state": {"method": "r²SCAN+rVV10", "program": "dft", "energy_above_hull_meV_per_atom": 0, "magnetic_order": "none"}, "notes_on_the_results": {"notes": ["The undoped crystal's own electrons and holes change the coefficient by 10 μV/K or more up to 10¹⁸ per cm³ at 900 K, and the second set's often at heavier doping and lower temperature too. Those values hang on the gap, and on giving electrons and holes the same relaxation time. r²SCAN usually makes a gap too narrow. HSE06 gives these bands a gap of 2.20 eV.", "The bands have a gap of 1.25 eV, against a gap of 1.25 eV without spin–orbit coupling.", "Within 0.3 eV of their top, the valence bands have maxima at Γ (one valley).", "The undoped values hang on the gap, and the coefficient above all on the assumption that electrons and holes have the same relaxation time. At 600 K they hold only for a perfect crystal, since a real one's defects can outnumber so few carriers. At 600 K the coefficient can be tens of μV/K off, since the sums count no state over 18 kT from the Fermi level. At 300 K the gap is too wide for the sums to give them.", "The values without an axis are for grains of all orientations side by side. It can conduct under 5% as well along a and along b as it does at best, so the coefficient there is of little use, and a few carriers of the other sign can set it."]}, "run_times": {"this_property": ["r²SCAN single point, 2 runs (6 atoms): 5 s (72 k-points) and 9 s (256 k-points) on 4 vCPUs (AMD EPYC).", "r²SCAN single point with band energies, 3 runs (6 atoms, 72 k-points): from 5 s (bands at 26 k-points) to 10 s (bands at 85 k-points) on 4 vCPUs (AMD EPYC), summing to 21 s.", "r²SCAN+SOC single point with band energies, 3 runs (6 atoms, 72 k-points): from 10 s (bands at 58 k-points) to 20 s (bands at 186 k-points) on 16 vCPUs (AMD EPYC), summing to 43 s.", "BoltzTraP2, band interpolation and Boltzmann transport (6 atoms, 5 bands, 334 irreducible k-points): 4 s on 4 vCPUs (AMD EPYC).", "BoltzTraP2, band interpolation and search for valleys (6 atoms, 5 bands, 334 irreducible k-points): 3 s on 4 vCPUs (AMD EPYC).", "Together these used 14 vCPU-minutes."]}}